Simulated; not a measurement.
{"property": "core-level binding energies and their shifts (XPS)", "surface": "bare β-Si₃N₄(0001)", "species": "Mo(CO)6 (hexacarbonylmolybdenum), after a reaction on the surface. It is split into C5MoO5 (bonded to the surface's N and Si) and CO (bonded to the surface's N and Si). Within the adsorbate 1 Mo–C bond opened.", "structure_from": "r²SCAN+rVV10 in our DFT code relaxed it, after a search with a learned potential. That search was for the whole adsorbate and met this product on the way, so other products may lie lower, and the barrier to it wasn't calculated. In that functional it lies at -5.52 eV from the clean slab and the free adsorbate.", "series": ["Core levels of the products of the adsorption of compounds of Mo on bare β-Si₃N₄(0001), changing the ligands", "Core levels of the products of the adsorption of Mo(CO)6 on β-Si₃N₄(0001), changing how the surface is ended"], "slab": "The slab was cut from the bulk crystal, with five atomic planes. Its lowest layers are held at the bulk's places, and their cut bonds are capped with H. Its top was annealed with the learned potential PET-MAD-S 1.6, and r²SCAN+rVV10 then chose among several forms. Here its cell has 45 Si, 60 N, 18 H, Mo, 6 C and 6 O in all, on 1.50 nm², which makes 0.67 of the added species per nm². This is the cleaved face, whose threefold Si and twofold N atoms have states in the gap. The crystal's own narrow channels run straight through the slab, to its held back. The clean face is metastable, as a rearranged form of a slab of 123 atoms lies about 1.5 eV lower in r²SCAN+rVV10.", "definition": "A binding energy is the energy that takes one electron out of that atom's core shell, with the other electrons relaxed and the nuclei held, as in the main line of an X-ray photoelectron spectrum (XPS). It counts from the clean face's vacuum level, with the substrate's own lines held where they are on the clean face, as spectra are aligned in practice. A measured spectrum counts from the sample's Fermi level, and so lies several eV lower, so it's the distances between the lines here, the substrate's included, that compare with one. A shift is this line less the other, so that a positive one is a higher binding energy. Its initial-state part is the change in the depth of the shell's Kohn–Sham level without a hole, and its final-state part is the rest, which is negative where the hole is better screened. Satellites, multiplets and vibrations are left out.", "method": "Plane-wave PAW DFT in VASP 6.6.1, in r²SCAN, HSE06 and PBEsol, all on that one structure, with a cutoff of 450 eV, real-space projectors, Gaussian smearing of 0.05 eV, the Γ point, and the Coulomb kernel cut off across the vacuum. The PAW files are Si_GW, N_GW, H, Mo_sv, C and O. Each energy is the difference of two self-consistent total energies, with and without the hole (ΔSCF). The hole is spherical and has no spin, and the rest of the core is frozen. The runs have no spin. The electron leaves the slab. Our own classical correction turns the thin slab, with a hole in every cell, into a thick solid with one hole. It treats the hole as a charge in a layered dielectric (after Komsa and Pasquarello, Phys. Rev. Lett. 110, 095505, 2013), whose permittivity is the slab's own answer to a field in r²SCAN. With a hole the bands' fillings are held, with few or no empty bands, so VASP's warnings of too few bands and of their order are expected. The energy is minimised until a step gains under 3 meV, or for at most 16 steps (twice, if those still gain over 30), in PBEsol from the ground state's orbitals, and then in each other functional from the last one's. That aims at the state which grows out of the ground state, though where the hole pulls an empty level down, electrons can drift into it. Charges are Bader's, from critic2, and count the hole's own. They're only a rough guide to a shift, since a hole makes its atom's basin swell, and the border between two atoms of one element moves easily. So a species' gain of Bader electrons overstates what the hole draws from the slab, most of all where its atom is bonded to the surface. A bond here is a distance within about 0.4 Å of the sum of two covalent radii.", "scale": "", "known_errors": "Our lab check was on OH, water and small molecules on oxides, half of them on TiO₂. r²SCAN missed 14 measured shifts between two lines of one element in one sample by 0.30 eV on average, or 11% of their mean size (HSE06 by 0.31 eV and PBEsol by 0.29 eV), and by 1.1 at most, and had the right sign in 14 of the 14 of 0.2 eV or more. It missed 4 distances between lines of unlike elements by 0.34 eV on average, or 0.16% (HSE06 by 0.26 eV and PBEsol by 0.53 eV), and by 0.5 at most. That met our own marks. It had no case like this one, with such a species on this sort of substrate, so these values' errors may be larger. A transition metal's own line in a compound is less sure: r²SCAN missed 6 measured shifts of Ti, Cr, Fe and Co between gases by 0.45 eV on average, or 18% (HSE06 by 0.30 eV). The scale of Mo is set in a metallic crystal, and carries over to other materials less well. On such scales r²SCAN's binding energies of gases were off from measurements by -0.1 to +0.1 eV for Sn, -1.2 to -0.3 eV for Ti, -1.1 to -0.3 eV for Cr, +0.3 to +0.4 eV for Fe and +0.2 to +0.9 eV for Co (at most 0.3%), and no other element was tested. A distance between such a line and another element's has that error too, and shifts between like compounds should be surer. On the molecules by which we chose the PAW files, r²SCAN's shifts differed on average from those of all-electron PySCF, whose whole core relaxes, by 0.17 eV for Mo (3%; 4 molecules; 0.04 eV in the final-state part alone), 0.03 eV for O (2%; 8 molecules; 0.05 eV in the final-state part alone), 0.05 eV for C (1%; 10 molecules; 0.03 eV in the final-state part alone), 0.04 eV for N (1%; 8 molecules; 0.02 eV in the final-state part alone) and 0.18 eV for Si (7%; 6 molecules; 0.11 eV in the final-state part alone). In tests on a few insulators and semiconductors, a line moved by 0.03 eV on average and 0.16 at most with the holes twice as far apart, at the same coverage (21 holes, in PBEsol); by 0.03 eV on average and 0.10 at most with a thicker slab (9 holes, in PBEsol); by 0.01 eV on average and 0.08 at most with a finer k-mesh (15 holes, in PBEsol); by 0.03 eV on average and 0.13 at most with a cutoff of 600 eV and exact projectors (9 holes, in r²SCAN). Between our thin slabs of one compound, the distance of the substrate's own lines from each other varies by up to about 0.4 eV (0.7 in SrTiO₃). No shift of a surface species from a free molecule was checked against measurements, and such a one also has the error of the face's vacuum level. The lines are for this coverage, and include the field of the species in the other cells. In three PBEsol tests outside metals, a quarter of the coverage moved a line by 0.14 to 0.37 eV, or 14 to 27% of the species' change to the vacuum level. A line also depends on its structure: bonds 0.02 Å shorter moved one molecule's Hf 4f by 0.22 eV.", "not_calculated": "The lines of 1 further sort of atom in or beside the species.", "substrate": {"about": "Its own lines are of a hole on one atom near the clean slab's middle, which is only 3 Å under its outermost atoms, moved by their initial-state shifts to the mean of that element's atoms there.", "binding_energy_eV": {"Si 2p3/2": {"r²SCAN": 106.81, "HSE06": 106.81, "PBEsol": 106.73}, "N 1s": {"r²SCAN": 402.64, "HSE06": 402.66, "PBEsol": 402.81}}, "standard_deviation_of_those_atoms'_levels_in_r²SCAN_eV": {"Si": 0.15, "N": 0.25}, "electronic_permittivity_in_the_slab's_middle_in_r²SCAN": 4.2, "change_of_the_vacuum_level_from_the_clean_face's_in_r²SCAN_eV": 0.46}, "lines": [{"line": "Mo 3d5/2", "atom": "Mo1", "which_is": "Mo in C5MoO5, bonded to 5 C, and to N and Si of the surface", "atoms_like_it_with_itself": 1, "bond_lengths_ang": {"C": [1.97, 2.01, 2.06, 2.08, 2.46], "surface N": [2.33], "surface Si": [2.51]}, "height_over_the_clean_face's_outermost_heavy_atom_ang": 1.6, "binding_energy_eV": {"r²SCAN": 233.98, "HSE06": 234.19, "PBEsol": 233.85}, "shifts": [{"from": "free Mo(CO)6's Mo bonded to 6 C", "eV": {"r²SCAN": -0.87, "HSE06": -0.65, "PBEsol": -0.95}, "initial-state_part_in_r²SCAN_eV": 0.48, "final-state_part_in_r²SCAN_eV": -1.35}], "in_r²SCAN": {"bader_charge_without_and_with_the_hole_e": [1.31, 0.92], "species'_gain_of_bader_electrons_with_the_hole": 0.58, "correction_for_the_hole's_images_already_included_eV": 2.13}}, {"line": "O 1s", "atom": "O2", "which_is": "O in C5MoO5, bonded to C, and to Si of the surface", "atoms_like_it_with_itself": 1, "bond_lengths_ang": {"C": [1.35], "surface Si": [1.66]}, "height_over_the_clean_face's_outermost_heavy_atom_ang": 1.0, "binding_energy_eV": {"r²SCAN": 538.2, "HSE06": 538.2, "PBEsol": 538.29}, "shifts": [{"from": "free Mo(CO)6's O bonded to C", "eV": {"r²SCAN": -1.58, "HSE06": -1.6, "PBEsol": -1.5}, "initial-state_part_in_r²SCAN_eV": -0.7, "final-state_part_in_r²SCAN_eV": -0.88}], "in_r²SCAN": {"bader_charge_without_and_with_the_hole_e": [-1.38, -0.8], "species'_gain_of_bader_electrons_with_the_hole": 0.33, "correction_for_the_hole's_images_already_included_eV": 2.01}}, {"line": "O 1s", "atom": "O3", "which_is": "O in C5MoO5, bonded to C, and to Si of the surface", "atoms_like_it_with_itself": 1, "bond_lengths_ang": {"C": [1.27], "surface Si": [1.84]}, "height_over_the_clean_face's_outermost_heavy_atom_ang": 0.9, "binding_energy_eV": {"r²SCAN": 538.34, "HSE06": 538.33, "PBEsol": 538.38}, "shifts": [{"from": "free Mo(CO)6's O bonded to C", "eV": {"r²SCAN": -1.44, "HSE06": -1.46, "PBEsol": -1.41}, "initial-state_part_in_r²SCAN_eV": -0.21, "final-state_part_in_r²SCAN_eV": -1.23}], "in_r²SCAN": {"bader_charge_without_and_with_the_hole_e": [-1.31, -0.8], "species'_gain_of_bader_electrons_with_the_hole": 0.36, "correction_for_the_hole's_images_already_included_eV": 2.07}}, {"line": "C 1s", "atom": "C4", "which_is": "C in CO, bonded to O, and to N and Si of the surface", "atoms_like_it_with_itself": 1, "bond_lengths_ang": {"O": [1.2], "surface N": [1.44], "surface Si": [2.01]}, "height_over_the_clean_face's_outermost_heavy_atom_ang": 0.7, "doubt": "Its energy was slow to settle, probably as electrons drifted into a level that the hole pulls down. So every functional's value may include some or all of that transfer, and a measured line may be split, or lie higher. ", "binding_energy_eV": {"r²SCAN": 292.68, "HSE06": 293.03, "PBEsol": 292.67}, "shifts": [{"from": "free Mo(CO)6's C bonded to O and Mo", "eV": {"r²SCAN": -0.72, "HSE06": -0.74, "PBEsol": -0.73}, "initial-state_part_in_r²SCAN_eV": 0.4, "final-state_part_in_r²SCAN_eV": -1.12}], "in_r²SCAN": {"bader_charge_without_and_with_the_hole_e": [0.85, 0.06], "species'_gain_of_bader_electrons_with_the_hole": 0.96, "correction_for_the_hole's_images_already_included_eV": 1.97}}, {"line": "C 1s", "atom": "C5", "which_is": "C in C5MoO5, bonded to O and Mo, and to N of the surface", "atoms_like_it_with_itself": 1, "bond_lengths_ang": {"O": [1.35], "Mo": [2.46], "surface N": [1.33]}, "height_over_the_clean_face's_outermost_heavy_atom_ang": 0.8, "doubt": "Its energy was slow to settle, probably as electrons drifted into a level that the hole pulls down. So every functional's value may include some or all of that transfer, and a measured line may be split, or lie higher. ", "binding_energy_eV": {"r²SCAN": 292.38, "HSE06": 292.75, "PBEsol": 292.46}, "shifts": [{"from": "free Mo(CO)6's C bonded to O and Mo", "eV": {"r²SCAN": -1.02, "HSE06": -1.02, "PBEsol": -0.94}, "initial-state_part_in_r²SCAN_eV": 0.76, "final-state_part_in_r²SCAN_eV": -1.78}], "in_r²SCAN": {"bader_charge_without_and_with_the_hole_e": [1.03, 0.11], "species'_gain_of_bader_electrons_with_the_hole": 1.1, "correction_for_the_hole's_images_already_included_eV": 2.03}}, {"line": "C 1s", "atom": "C6", "which_is": "C in C5MoO5, bonded to O and Mo, and to N of the surface", "atoms_like_it_with_itself": 1, "bond_lengths_ang": {"O": [1.27], "Mo": [2.06], "surface N": [1.44]}, "height_over_the_clean_face's_outermost_heavy_atom_ang": 0.9, "doubt": "Its energy was slow to settle, probably as electrons drifted into a level that the hole pulls down. So every functional's value may include some or all of that transfer, and a measured line may be split, or lie higher. ", "binding_energy_eV": {"r²SCAN": 292.66, "HSE06": 293.0, "PBEsol": 292.69}, "shifts": [{"from": "free Mo(CO)6's C bonded to O and Mo", "eV": {"r²SCAN": -0.73, "HSE06": -0.77, "PBEsol": -0.71}, "initial-state_part_in_r²SCAN_eV": 1.25, "final-state_part_in_r²SCAN_eV": -1.98}], "in_r²SCAN": {"bader_charge_without_and_with_the_hole_e": [0.98, 0.11], "species'_gain_of_bader_electrons_with_the_hole": 0.81, "correction_for_the_hole's_images_already_included_eV": 2.1}}, {"line": "O 1s", "atom": "O7", "which_is": "O in CO, bonded to C", "atoms_like_it_with_itself": 1, "bond_lengths_ang": {"C": [1.2]}, "height_over_the_clean_face's_outermost_heavy_atom_ang": 1.9, "doubt": "Its energy was slow to settle, probably as electrons drifted into a level that the hole pulls down. So every functional's value may include some or all of that transfer, and a measured line may be split, or lie higher. ", "binding_energy_eV": {"r²SCAN": 536.65, "HSE06": 536.71, "PBEsol": 536.71}, "shifts": [{"from": "free Mo(CO)6's O bonded to C", "eV": {"r²SCAN": -3.13, "HSE06": -3.08, "PBEsol": -3.09}, "initial-state_part_in_r²SCAN_eV": -2.03, "final-state_part_in_r²SCAN_eV": -1.1}], "in_r²SCAN": {"bader_charge_without_and_with_the_hole_e": [-1.14, -0.69], "species'_gain_of_bader_electrons_with_the_hole": 0.55, "correction_for_the_hole's_images_already_included_eV": 2.03}}, {"line": "C 1s", "atom": "C8", "which_is": "C in C5MoO5, bonded to O and Mo", "atoms_like_it_with_itself": 3, "bond_lengths_ang": {"O": [1.14], "Mo": [1.97]}, "height_over_the_clean_face's_outermost_heavy_atom_ang": 2.1, "binding_energy_eV": {"r²SCAN": 292.04, "HSE06": 292.45, "PBEsol": 292.02}, "shifts": [{"from": "free Mo(CO)6's C bonded to O and Mo", "eV": {"r²SCAN": -1.36, "HSE06": -1.31, "PBEsol": -1.38}, "initial-state_part_in_r²SCAN_eV": -0.14, "final-state_part_in_r²SCAN_eV": -1.22}], "in_r²SCAN": {"bader_charge_without_and_with_the_hole_e": [0.93, 0.33], "species'_gain_of_bader_electrons_with_the_hole": 0.43, "range_of_the_like_atoms'_initial-state_shifts_from_this_one_eV": [-0.06, 0.17], "correction_for_the_hole's_images_already_included_eV": 2.17}}, {"line": "O 1s", "atom": "O9", "which_is": "O in C5MoO5, bonded to C", "atoms_like_it_with_itself": 3, "bond_lengths_ang": {"C": [1.14]}, "height_over_the_clean_face's_outermost_heavy_atom_ang": 3.8, "binding_energy_eV": {"r²SCAN": 538.29, "HSE06": 538.41, "PBEsol": 538.28}, "shifts": [{"from": "free Mo(CO)6's O bonded to C", "eV": {"r²SCAN": -1.49, "HSE06": -1.38, "PBEsol": -1.51}, "initial-state_part_in_r²SCAN_eV": -0.38, "final-state_part_in_r²SCAN_eV": -1.11}], "in_r²SCAN": {"bader_charge_without_and_with_the_hole_e": [-1.12, -0.68], "species'_gain_of_bader_electrons_with_the_hole": 0.4, "range_of_the_like_atoms'_initial-state_shifts_from_this_one_eV": [-0.27, 0.18], "correction_for_the_hole's_images_already_included_eV": 2.24}}, {"line": "N 1s", "atom": "N10", "which_is": "surface N bonded to 2 Si, and to C and Mo of the species", "atoms_like_it_with_itself": 1, "bond_lengths_ang": {"Si": [1.8, 1.82], "species C": [1.44], "species Mo": [2.33]}, "height_over_the_clean_face's_outermost_heavy_atom_ang": -0.3, "binding_energy_eV": {"r²SCAN": 404.13, "HSE06": 404.23, "PBEsol": 404.29}, "shifts": [{"from": "the substrate's own line", "eV": {"r²SCAN": 1.49, "HSE06": 1.57, "PBEsol": 1.47}, "initial-state_part_in_r²SCAN_eV": 1.79, "final-state_part_in_r²SCAN_eV": -0.3}], "in_r²SCAN": {"bader_charge_without_and_with_the_hole_e": [-1.84, -1.53], "correction_for_the_hole's_images_already_included_eV": 2.0}}, {"line": "Si 2p3/2", "atom": "Si11", "which_is": "surface Si bonded to 3 N, and to C of the species", "atoms_like_it_with_itself": 1, "bond_lengths_ang": {"N": [1.69, 1.76, 1.8], "species C": [2.01]}, "height_over_the_clean_face's_outermost_heavy_atom_ang": -0.3, "binding_energy_eV": {"r²SCAN": 107.15, "HSE06": 107.27, "PBEsol": 107.04}, "shifts": [{"from": "the substrate's own line", "eV": {"r²SCAN": 0.35, "HSE06": 0.46, "PBEsol": 0.31}, "initial-state_part_in_r²SCAN_eV": 0.62, "final-state_part_in_r²SCAN_eV": -0.27}], "in_r²SCAN": {"bader_charge_without_and_with_the_hole_e": [2.9, 2.44], "correction_for_the_hole's_images_already_included_eV": 1.95}}, {"line": "Si 2p3/2", "atom": "Si12", "which_is": "surface Si bonded to 3 N, and to Mo of the species", "atoms_like_it_with_itself": 1, "bond_lengths_ang": {"N": [1.76, 1.8, 1.83], "species Mo": [2.51]}, "height_over_the_clean_face's_outermost_heavy_atom_ang": -0.1, "binding_energy_eV": {"r²SCAN": 106.27, "HSE06": 106.32, "PBEsol": 106.29}, "shifts": [{"from": "the substrate's own line", "eV": {"r²SCAN": -0.54, "HSE06": -0.49, "PBEsol": -0.43}, "initial-state_part_in_r²SCAN_eV": -0.08, "final-state_part_in_r²SCAN_eV": -0.46}], "in_r²SCAN": {"bader_charge_without_and_with_the_hole_e": [2.05, 1.86], "correction_for_the_hole's_images_already_included_eV": 2.0}}, {"line": "Si 2p3/2", "atom": "Si13", "which_is": "surface Si bonded to 3 N, and to O of the species", "atoms_like_it_with_itself": 1, "bond_lengths_ang": {"N": [1.64, 1.74, 1.79], "species O": [1.84]}, "height_over_the_clean_face's_outermost_heavy_atom_ang": -0.3, "binding_energy_eV": {"r²SCAN": 107.02, "HSE06": 107.09, "PBEsol": 106.93}, "shifts": [{"from": "the substrate's own line", "eV": {"r²SCAN": 0.21, "HSE06": 0.27, "PBEsol": 0.2}, "initial-state_part_in_r²SCAN_eV": 0.24, "final-state_part_in_r²SCAN_eV": -0.03}], "in_r²SCAN": {"bader_charge_without_and_with_the_hole_e": [3.06, 2.96], "correction_for_the_hole's_images_already_included_eV": 1.93}}, {"line": "Si 2p3/2", "atom": "Si14", "which_is": "surface Si bonded to 3 N, and to O of the species", "atoms_like_it_with_itself": 1, "bond_lengths_ang": {"N": [1.73, 1.74, 1.77], "species O": [1.66]}, "height_over_the_clean_face's_outermost_heavy_atom_ang": -0.2, "binding_energy_eV": {"r²SCAN": 108.05, "HSE06": 108.11, "PBEsol": 107.9}, "shifts": [{"from": "the substrate's own line", "eV": {"r²SCAN": 1.24, "HSE06": 1.3, "PBEsol": 1.17}, "initial-state_part_in_r²SCAN_eV": 1.2, "final-state_part_in_r²SCAN_eV": 0.04}], "in_r²SCAN": {"bader_charge_without_and_with_the_hole_e": [3.1, 3.07], "correction_for_the_hole's_images_already_included_eV": 1.94}}], "agreement_of_the_functionals": {"shifts_whose_sign_they_agree_on": 14, "shifts_whose_sign_they_disagree_on": 0, "their_mean_span": "0.10 eV, or 9% of the shifts' mean size"}, "clean_face's_top_atoms'_binding_energies_in_r²SCAN_eV": ["N bonded to 3 Si, 0.0 Å deep: 404.16", "Si bonded to 3 N, 0.5 Å deep: 107.24", "N bonded to 2 Si, 0.2 Å deep: 401.74", "Si bonded to 4 N, 1.6 Å deep: 106.64", "N bonded to 3 Si, 1.7 Å deep: 402.12", "N bonded to 3 Si, 1.7 Å deep: 402.98"], "structure": {"about": "In Å, with z along the outward normal. The atoms with lines are numbered, and the rest of the species and the slab's nearest atoms follow.", "cell_ang": [[13.158, 0.0, 0.0], [-6.579, 11.395, 0.0], [0.0, 0.0, 22.0]], "atoms": ["Mo1 0.00 0.00 0.00", "O2 1.12 -3.24 -0.62", "O3 1.07 3.01 -0.66", "C4 3.16 -1.10 -0.91", "C5 0.17 -2.31 -0.83", "C6 0.70 1.80 -0.73", "O7 3.26 -1.32 0.26", "C8 -1.49 1.17 0.52", "O9 2.24 0.73 2.16", "N10 1.02 0.97 -1.86", "Si11 2.79 0.63 -1.87", "Si12 -1.56 -0.93 -1.73", "Si13 2.28 3.69 -1.87", "Si14 2.23 -3.61 -1.80", "C -0.66 -0.80 1.72", "O -1.02 -1.21 2.73", "O -2.33 1.85 0.91", "C 1.55 0.39 1.33", "N -0.69 -2.53 -1.82", "N 3.18 -2.16 -1.89", "N 3.15 5.07 -1.83", "N 3.13 0.02 -3.42", "N 1.33 -3.75 -3.27", "N 1.29 3.67 -3.31", "N -1.10 -0.31 -3.32", "N 3.34 2.28 -1.62", "N 3.25 -5.04 -1.57", "N -3.30 -1.37 -1.62", "Si -0.08 1.07 -3.31", "Si 3.83 -1.56 -3.39", "Si -4.16 0.06 -2.06", "Si 4.98 2.38 -2.06", "Si -0.41 -3.62 -3.25", "Si 2.25 3.83 -4.74", "N 0.89 1.01 -4.75", "N -1.10 2.43 -3.18", "Si 2.61 0.87 -4.79", "Si 2.45 -6.53 -2.05", "N -3.34 1.42 -1.83", "Si 2.25 -3.79 -4.75", "Si 3.70 5.94 -3.14", "N -0.93 4.87 -1.85"]}, "run_times": ["the ground state of a slab in VASP, in PBEsol and then r²SCAN and then HSE06, with its answer to a field (136 atoms): 1,699 s on 16 vCPUs (AMD EPYC).", "a core hole of a slab in VASP, in PBEsol and then r²SCAN and then HSE06, 14 runs (136 atoms): 887 to 1,482 s each on 16 vCPUs (AMD EPYC, Intel Xeon)."]}